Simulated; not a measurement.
{"property": "XPS core-level shifts at a defect", "host": "bixbyite In₂O₃", "formula": "In2O3", "space_group": "Ia-3", "defect": "an interstitial F next to an interstitial H", "symbol": "F_i–H_i(0)", "charge": 0, "series": ["Core-level shifts of F in bixbyite In₂O₃", "Core-level shifts of the host's atoms around an interstitial guest next to an interstitial H in bixbyite In₂O₃"], "method": "Every value is calculated by DFT, and not measured, in the plane-wave PAW program VASP 6.6.1. The cell has 160 sites, on a lattice from r²SCAN in our DFT code, with one mean-value k-point, a cutoff of 410 eV and the PAW files F, H, In_d and O. The start is the lowest state of this charge in an earlier search of many sites, shapes and spins, in r²SCAN and HSE06. Its relaxation is in the meta-GGA r²SCAN, as a closed shell. That state's bonds, charges and core levels are used to choose at most three atoms, within 5.5 Å of the defect. On that structure, r²SCAN, the screened hybrid HSE06 and the GGA PBEsol give each one's binding energy as the difference of two total energies (ΔSCF), without and with a whole core hole. Its electron leaves the cell, the valence electrons relax, and the atoms and the other core electrons are held. The hole has no spin, and there is no spin–orbit coupling. Such an energy holds a constant of the PAW file, so only its shift is given, from a reference in the same supercell. Our own code aligns each cell with the perfect one by its far atoms' core levels, and takes out the potential of a charged defect's images, as Kumagai and Oba's point charges (Phys. Rev. B 89, 195205) in the crystal's calculated static permittivity. Bader charges are from critic2, with the smooth valence density summed in the whole density's basins, so they can differ from all-electron ones. The warm-ups start from neutral atoms' density, which in a charged cell draws a harmless warning from VASP's mixer (BRMIX).", "definitions": "A positive shift is to a higher binding energy. It's that between two peaks of one sample, with one Fermi level, in the limit of few defects. A defect that moves the Fermi level also moves all the peaks together, which isn't counted. A charged defect's own potential is counted, with no screening by free carriers or by a nearby defect of the other sign. The initial-state part is from the Kohn–Sham core level in the ground state, and the screening part is the rest, which is negative where the electrons screen the hole better than at the reference. The final state is the one that an SCF with a closed shell reached, and there are no satellites, widths or intensities. Few atoms lie beside a dilute defect, so a shift doesn't show that its peak could be seen. A small v is a vacancy.", "lab_check": "This method missed its lab check, whose mark was a mean miss of 25%. On 36 shifts of a host's atom with one or two known bonds changed, r²SCAN's mean miss was 0.63 eV, or 56% of the measured shifts' mean size (59% in HSE06 and 52% in PBEsol). Of the 34 that were measured at 0.3 eV or more, it gave 33 the right sign and 1 almost no shift, but it gave the smaller shift of Si–H in silicon the wrong sign. All are lines of O, C, Si, Ge or As, so no metal's line was checked, and none was measured at a lone defect in a bulk crystal. They are of the same bond at a surface, at an interface or in a film, where its strain, screening and charge differ. Our shift was too large in 13 of the 14 where our defect was charged (mostly O–H), and too small in 15 of the 22 where it was neutral. On 6 shifts between two forms of a guest, mostly in heavily doped or implanted samples, r²SCAN's mean miss was 2.55 eV (89%), with every sign right. Most of that miss is from two shifts in SiO₂ between forms of opposite charge, which it made about 2.5 times too large.", "known_error": "In our tests in r²SCAN, a cell about twice as large moved 35 shifts at 16 charged defects by a mean 0.02 eV (1.5% of their mean size) and at most 0.08, and 12 shifts at 6 neutral ones by a mean 0.04 eV (6%) and at most 0.15, at a deep defect in silicon. A cutoff of 600 eV with harder PAW files for the light elements moved 20 shifts by a mean 0.01 eV (0.7%). Like atoms' core levels in the perfect cells differ by up to 0.04 eV, and mostly by under 0.01, so a shift of under 0.1 eV means little. Searching 61 defects again, with three times the random moves, found a lower state at 7 of their 183 stable charges (4%).", "notes": ["H has no core level."], "lines": [{"line": "F 1s", "atom": "F2", "which": "the defect's own F", "neighbours_in_r²SCAN": "3 In at 2.14 to 2.43 Å and 5 O at 2.45 to 2.72 Å", "Bader_charge_in_r²SCAN_e": -0.8, "against": "the line of F_O(+1) in the same crystal", "shift_eV": {"r²SCAN": -1.61, "HSE06": -1.65, "PBEsol": -1.49}, "agreement_between_methods": "The three methods agree on the sign. They span 0.16 eV, or 10% of their mean size.", "parts_in_r²SCAN_eV": {"initial_state": -1.83, "screening": 0.22}, "alignment_and_images_included_in_r²SCAN_eV": -0.24, "reference_sites_in_r²SCAN": [{"neighbours": "4 In at 2.23 to 2.42 Å and 5 O at 2.75 to 2.84 Å", "Bader_charge_e": -0.81}]}, {"line": "O 1s", "atom": "O3", "which": "an O that is bonded to H, and is on or near a site of its own, 1.0 Å from the nearest part of the defect", "neighbours_in_r²SCAN": "1 H at 0.98 Å, 3 In at 2.13 to 2.25 Å, 1 F at 2.51 Å and 2 O at 2.64 to 2.65 Å", "Bader_charge_in_r²SCAN_e": -1.31, "against": "the line of O in the perfect crystal", "shift_eV": {"r²SCAN": 1.53, "HSE06": 1.53, "PBEsol": 1.37}, "agreement_between_methods": "The three methods agree on the sign. They span 0.16 eV, or 11% of their mean size.", "parts_in_r²SCAN_eV": {"initial_state": 0.7, "screening": 0.83}, "alignment_and_images_included_in_r²SCAN_eV": 0.05, "reference_sites_in_r²SCAN": [{"neighbours": "4 In at 2.13 to 2.23 Å", "Bader_charge_e": -1.29}]}, {"line": "In 3d", "atom": "In6", "which": "the In whose bonds the defect changes most, or one of several such, which is on or near a site of its own, 2.1 Å from the nearest part of the defect", "neighbours_in_r²SCAN": "5 O at 2.11 to 2.21 Å and 1 F at 2.14 Å", "Bader_charge_in_r²SCAN_e": 1.96, "against": "the line of In on the same kind of site in the perfect crystal", "shift_eV": {"r²SCAN": 0.09, "HSE06": 0.09, "PBEsol": 0.08}, "shift_from_the_mean_line_of_all_its_sites_eV": {"r²SCAN": 0.1, "HSE06": 0.11, "PBEsol": 0.09}, "agreement_between_methods": "The three methods agree that it's within 0.1 eV of zero. They span 0.01 eV.", "parts_in_r²SCAN_eV": {"initial_state": 0.02, "screening": 0.07}, "alignment_and_images_included_in_r²SCAN_eV": 0.05, "reference_sites_in_r²SCAN": [{"share": 0.25, "neighbours": "6 O at 2.18 Å", "Bader_charge_e": 1.94, "shift_from_the_mean_eV": -0.04}, {"is_this_atom's": true, "share": 0.75, "neighbours": "6 O at 2.13 to 2.23 Å", "Bader_charge_e": 1.93, "shift_from_the_mean_eV": 0.01}]}], "structure_in_r²SCAN": {"shape": "One H lies between the sites, with 1 O at 0.98 Å. One F lies between the sites, with 3 In at 2.14 to 2.43 Å and 5 O at 2.45 to 2.72 Å. Those two atoms are 3.38 Å apart. Of the host's other atoms, these have drawn apart: O–In from 2.21 to 3.25 Å.", "largest_force_eV_per_Å": 0.03, "triplet_above_the_closed_shell_at_this_structure_and_k_point_eV": 2.35, "nearest_and_most_shifted_atoms": {"columns": "atom, x, y and z (Å from the defect's middle), Bader charge (e), and initial-state shift (eV; F 1s, In 3d and O 1s) from its own site in the perfect crystal, or for one of the defect's own atoms from its reference", "rows": ["H1 -0.975 1.350 -0.280 +0.65 –", "F2 0.975 -1.350 0.280 -0.80 -1.83", "O3 -0.300 0.804 0.180 -1.31 +0.70", "O4 -2.029 2.779 0.418 -1.30 -0.03", "O5 -2.028 0.808 -1.833 -1.30 -0.08", "In6 2.039 -0.577 1.972 +1.96 +0.02", "In7 -0.623 -0.923 -1.099 +1.99 -0.06", "In8 -0.640 1.874 1.993 +1.93 +0.17", "In9 2.209 -3.244 -0.623 +1.97 -0.02", "O10 3.225 -2.020 0.994 -1.27 -0.29", "O11 0.707 -2.484 -1.961 -1.27 -0.32", "In12 1.541 1.760 -0.692 +1.93 +0.18", "In13 -3.577 1.774 -0.697 +1.92 +0.06", "O14 -1.659 -1.910 0.502 -1.28 -0.11", "O15 0.809 -2.016 2.913 -1.28 -0.01", "O16 0.314 3.167 -1.874 -1.29 +0.09", "O17 2.972 0.752 0.491 -1.28 +0.25", "O18 0.743 0.745 3.175 -1.28 +0.37", "O19 -1.664 3.230 3.228 -1.28 +0.23", "In20 4.514 -3.389 1.875 +1.94 -0.18"]}, "references": {"F_O(+1)": "One F lies on a 4-fold site of O, with 4 In at 2.23 to 2.42 Å and 5 O at 2.75 to 2.84 Å."}, "primitive_cell_Å": ["5.0785 5.0785 5.0785", "5.0785 -5.0785 -5.0785", "-5.0785 5.0785 -5.0785"], "supercell_matrix": [[-1, 1, 0], [-1, -1, -2], [-1, -2, -1]], "nearest_image_Å": 14.4}, "run_times": ["r²SCAN relaxation in VASP, with core levels and a triplet's single point, 2 runs (160 to 162 atoms): 931 to 1,466 s each on 16 vCPUs (AMD EPYC, Intel Xeon).", "r²SCAN relaxation of the perfect cell in VASP, with core levels and Bader charges (160 atoms): 545 s on 16 vCPUs (AMD EPYC).", "r²SCAN single point in VASP, and its Bader charges in critic2, 3 runs (160 to 162 atoms): 414 to 965 s each on 16 vCPUs (AMD EPYC).", "r²SCAN single points without a core hole and with each, in VASP, from a semilocal warm-up, 4 runs (160 to 162 atoms): 810 to 2,514 s each on 16 vCPUs (AMD EPYC, Intel Xeon).", "HSE06 single point without a core hole, in VASP, from a semilocal warm-up, 3 runs (160 to 162 atoms): 1,614 to 1,923 s each on 16 vCPUs (AMD EPYC, Intel Xeon).", "HSE06 single point with a core hole, in VASP, from a semilocal warm-up, 7 runs (160 to 162 atoms): 1,408 to 2,764 s each on 16 vCPUs (AMD EPYC, Intel Xeon).", "PBEsol single points without a core hole and with each, in VASP, from a semilocal warm-up, 4 runs (160 to 162 atoms): 446 to 1,216 s each on 16 vCPUs (AMD EPYC, Intel Xeon).", "PBEsol single point without a core hole, in VASP, from a semilocal warm-up (160 atoms): 215 s on 16 vCPUs (AMD EPYC)."]}